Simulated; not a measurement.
{"formula": "Cs6AuI2Br3", "space_group": "C2/m", "property": "spin–orbit splittings at the band edges", "method": {"name": "r²SCAN with spin–orbit coupling", "program": "dft", "known_error": "In our tests on 11 semiconductors with no atom heavier than tellurium, r²SCAN's split-off energies were typically 5% under the measured ones (in Carrier and Wei, arXiv:cond-mat/0403409), while its gaps are usually too narrow, and its spin splittings have had only one test against measurement (Sakano et al., arXiv:1205.3005)."}, "notes": ["The bands, and so the gap, were made self-consistent with spin–orbit coupling, with no atom moved.", "The crystal has an inversion, which with time reversal keeps every level twofold, so no band's spins are split.", "Coordinates of k are in the reciprocal axes of the conventional cell.", "The remaining notes are on the crystal's structure and ground state.", "In our tests on compounds of Rh, Ir, Pd, Pt or Au with oxygen or a halogen, the gap in r²SCAN+rVV10 was typically 30 to 50% narrower than HSE06's, which may itself be too wide."], "structure": {"cell": {"a": 22.712, "b": 5.204, "c": 10.433, "beta": 103.49}, "sites": [["Cs", "4i", 0.1627, 0, 0.5943], ["Cs", "4i", 0.1654, 0, 0.0703], ["Cs", "4i", 0.4949, 0, 0.2468], ["Au", "2a", 0, 0, 0], ["I", "4i", 0.3344, 0, 0.6676], ["Br", "2c", 0, 0, 0.5], ["Br", "4i", 0.3311, 0, 0.1645]], "relaxed_in": "r²SCAN+rVV10", "starting_structure": "a calculated one from the Alexandria database"}, "values": {"r²SCAN_gap_without_the_coupling_eV": 3.76, "r²SCAN_gap_with_the_coupling_eV": 3.7, "valence_top_at": "zone-boundary point k = (0.5, 0.5, −0.5)", "conduction_bottom_at": "zone-boundary point k = (0, 0, 0.5)", "valence_spin_splitting_meV": 0, "valence_spin_splitting_coefficient_α_eV_Å": 0, "conduction_spin_splitting_meV": 0, "conduction_spin_splitting_coefficient_α_eV_Å": 0}, "ground_state": {"method": "r²SCAN+rVV10", "program": "dft", "energy_above_hull_meV_per_atom": 59, "magnetic_order": "none"}, "notes_on_the_results": {"notes": ["Without the coupling, neither edge is a threefold level that lies clear of the other bands, so no split-off energy is given."]}, "run_times": {"this_property": ["r²SCAN single point (12 atoms, 25 k-points): 19 s on 4 vCPUs (Intel Xeon).", "r²SCAN single point (12 atoms, 80 k-points): 6 s on 16 vCPUs (AMD EPYC).", "r²SCAN single point with band energies, 2 runs (12 atoms, 25 k-points): 5 s (bands at 28 k-points) and 8 s (bands at 50 k-points) on 16 vCPUs (AMD EPYC).", "r²SCAN single point with band energies (12 atoms, 25 k-points, bands at 10 k-points): 29 s on 4 vCPUs (Intel Xeon).", "r²SCAN+SOC single point with band energies (12 atoms, 25 k-points, with a search for the band edges over many further k-points): 14 s on 16 vCPUs (AMD EPYC).", "Together these used 12 vCPU-minutes."]}}